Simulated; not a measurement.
{"formula": "CuAlP2Se6", "space_group": "R3", "property": "point defect", "of": {"defect": "P vacancy", "site": ["P", "3a", 0, 0, 0.7848]}, "method": {"name": "r²SCAN+rVV10 supercell at one k-point, searched from several starting structures in PBEsol, corrected for its size, and set against HSE06's band edges", "program": "VASP 6.6.1, with our DFT code for the band edges and the permittivity, and pydefect 0.10.1 for the correction", "known_error": "This sort of defect wasn't checked systematically, but donors' levels deeper than 0.1 eV were 0.4 eV from measured ones on average, and anion vacancies' 0.6 eV; formation energies were 0.5 eV off for Schottky and Frenkel pairs, nearly all in halides, and a like calculation of neutral oxygen vacancies was 0.8 eV off."}, "notes": ["Charges from +3 to −3 were calculated, in a supercell of 50 atoms whose images lie 9.9 Å apart. There, at one mean-value k-point, away from Γ, VASP relaxed 28 defect structures with PBEsol, and then, with r²SCAN+rVV10, the best at each charge that the defect held. A relaxation stops, often at its first step in the second functional, once it is predicted to gain under 4 meV more in the first or 8 meV in the second, and that gain is counted. One that runs out of steps may have up to 50 meV left. The size correction (after Kumagai and Oba) uses a static permittivity of 5.6 to 12.8 by axis.", "The remaining notes are on the crystal's structure and ground state.", "r²SCAN+rVV10 puts Cu's and Ag's filled d levels too high, so such a compound's gap is typically 0.6 to 1.1 eV too narrow, and can close."], "caution": "Some of these results are doubtful; see the notes after them.", "values": {"host_band_gap_eV": 2.26, "stable_charges": null, "transition_levels": [{"charges": "+1/0", "above_valence_band_eV": null, "below_conduction_band_eV": null}, {"charges": "0/-1", "above_valence_band_eV": null, "below_conduction_band_eV": null}, {"charges": "-1/-2", "above_valence_band_eV": null, "below_conduction_band_eV": null}, {"charges": "-2/-3", "above_valence_band_eV": null, "below_conduction_band_eV": null}], "formation_energy_with_fermi_level_at_valence_band_top_eV": {"+1": 0.37, "0": null, "-1": null, "-2": 4.5, "-3": null}, "formation_energy_with_fermi_level_in_mid_gap_eV": null, "growth_for_these_energies": {"favours_the_defect": "most", "chemical_potentials_from_elements_at_0_K_eV": {"P": -0.35}, "in_equilibrium_with": ["elemental Se", "solid CuAlSe₂ from the Materials Project"]}, "opposite_growth": {"chemical_potentials_from_elements_at_0_K_eV": {"P": -0.04}, "in_equilibrium_with": ["solid PSe from the Materials Project", "solid AlPSe₄ (structure by analogy)", "solid Cu₂P₇ from the Materials Project"], "adds_to_formation_energy_eV": 0.31}, "unpaired_electrons": {"+1": 0, "0": null, "-1": 2, "-2": 1, "-3": null}}, "structure": {"cell": {"a": 6.299, "c": 20.07}, "sites": [["Cu", "3a", 0, 0, 0], ["Al", "3a", 0, 0, 0.4033], ["P", "3a", 0, 0, 0.6747], ["P", "3a", 0, 0, 0.7848], ["Se", "9b", 0.0105, 0.3477, 0.1454], ["Se", "9b", 0.0252, 0.6497, 0.9774]], "relaxed_in": "r²SCAN+rVV10", "starting_structure": "a calculated one from the Materials Project"}, "ground_state": {"method": "r²SCAN+rVV10", "program": "our DFT code", "energy_above_hull_meV_per_atom": 0, "magnetic_order": "none"}, "notes_on_the_results": {"notes": ["Aligned by the mean electrostatic potential, HSE06's valence-band top lies 0.41 eV below r²SCAN+rVV10's, and its conduction-band bottom 0.21 eV above r²SCAN+rVV10's, whose gap is 1.65 eV with the supercell's settings. Unless it is said below, a deep level stays put while those edges move, so its depth changes by that edge's shift.", "At a charge of +1, one Cu atom nearby moves 2.6 Å, and then has 3 Se at 2.31 to 2.34 Å, and 4 atoms have between them formed 1 P–Se bond of 2.33 Å and 2 Se–Se bonds of 2.34 to 2.53 Å. At a charge of 0, with three unpaired electrons, one Cu atom nearby moves 1.4 Å, and then has 6 Se at 2.46 to 2.98 Å, while 2 other Cu atoms move 1.3 to 1.4 Å, and 4 atoms have between them formed 3 P–Se bonds of 2.44 Å. At a charge of −1, with two unpaired electrons and 60% of the atoms' spin on three Cu and two Se, one Cu atom nearby moves 1.5 Å, and then has 6 Se at 2.48 to 2.99 Å, while 2 other Cu atoms move 1.4 Å, and 4 atoms have between them formed 3 P–Se bonds of 2.45 Å. At a charge of −2, with one unpaired electron and 48% of the atoms' spin on three Cu, one Cu atom nearby moves 1.5 Å, and then has 5 Se at 2.47 to 2.87 Å, while 2 other Cu atoms move 1.4 to 1.5 Å, and 4 atoms have between them formed 3 P–Se bonds of 2.46 Å. At a charge of −3, one P atom nearby moves 1.3 Å, to lie between two empty sites, and then has 6 Se at 2.38 to 2.55 Å.", "At a charge of +3 at least one starting structure didn't settle, or rearranged the whole cell, and is left out. It didn't settle on every site, so a lower one may have been missed.", "This method gives each carrier all of its band edge's move from r²SCAN to HSE06, or none of it, though a carrier may really take a part. Carriers that several atoms near the defect share are given none, which may leave the calculated state too low at a charge of 0, −1 and −2. Carriers in a wide orbital are given all of it, which raises the calculated state by 0.8 eV at a charge of +3 and 0.4 eV at +2, and may be too much. So the energy at a charge of +3, +2, 0 or −1 turns on that, and isn't settled. That leaves the list of stable charges and the levels (+1/0), (0/−1) and (−1/−2) unsettled.", "With the Fermi level near enough to the conduction-band bottom its energy is below zero, so it would form until it had pushed the Fermi level back.", "The size correction reaches 2.3 eV, so the energy at a charge of −3 is less sure. Each charge's spin was chosen at a k-point that splits degenerate levels, and in PBEsol unless another came close there, so a higher one may be the true one. Only the nearest neighbours are listed, so longer bonds may be left out.", "At some charges this defect may have a lower structure than the one that is described here, on this site or another. So the values that this is likeliest to change aren't given, and the others are for the structures that were found.", "The remaining notes are on the crystal's structure and ground state.", "The crystal's relaxation moved far from the starting structure."]}, "run_times": {"this_property": ["Our DFT code, r²SCAN single point, 2 runs (10 atoms): 11 s (50 k-points) and 23 s (196 k-points) on 4 vCPUs (AMD EPYC).", "Our DFT code, r²SCAN single point with band energies, 4 runs (10 atoms): from 14 s (50 k-points, bands at 25 k-points) to 20 s (50 k-points, bands at 64 k-points) on 4 vCPUs (AMD EPYC), summing to 66 s.", "Our DFT code, HSE06 single point with band energies (10 atoms, 50 k-points, bands at 3 k-points): 74 s on 16 vCPUs (Intel Xeon).", "Our DFT code, r²SCAN DFPT Γ-point phonons, permittivity and Born charges with their ground state (10 atoms, 81 k-points, further k-points of its own for the field's response): 62 s on 16 vCPUs (AMD EPYC).", "pydefect, finite-size charge corrections, 33 runs: 2 to 4 s each on 4 vCPUs, summing to 80 s.", "Its runs, timed or not, include those on the perfect crystal, and any on an element, but not those behind its hull of competing phases."]}}